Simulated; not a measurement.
{"formula": "BaLa2Ag2In2", "space_group": "R-3m", "property": "plasma frequency and Fermi velocity", "method": {"name": "r²SCAN", "program": "The DFT code and BoltzTraP2 26.3.1", "known_error": "In our tests on 28 metals, its plasma frequencies missed the measured ones by 13% in the median and were mostly too high, most of all in the magnets Fe and FeSn, at 1.7 and 2.6 times the measured."}, "notes": ["BoltzTraP2 interpolated the bands from 826 irreducible k-points. The sums over the Fermi surface are at 300 K, without spin–orbit coupling. The plasma frequency is Drude's, unscreened. All electrons are taken to have one mean free path λ, which isn't calculated. Correlations that make electrons heavier are left out."], "values": {"plasma_frequency_eV": 2.19, "rms_fermi_velocity_1e5_m_per_s": 2.88, "resistivity_times_mean_free_path_1e-16_ohm_m2": 32.2, "lowest_plasma_frequency_eV": 1.99, "highest_plasma_frequency_eV": 2.28, "resistivity_times_mean_free_path_along_best_axis_1e-16_ohm_m2": 30.0, "resistivity_times_mean_free_path_along_worst_axis_1e-16_ohm_m2": 37.7}, "structure": {"cell": {"a": 5.017, "c": 30.148}, "sites": [["Ba", "3a", 0, 0, 0], ["La", "6c", 0, 0, 0.1291], ["Ag", "6c", 0, 0, 0.4134], ["In", "6c", 0, 0, 0.2514]], "relaxed_in": "r²SCAN", "starting_structure": "a calculated one from the Alexandria database"}, "ground_state": {"method": "r²SCAN", "program": "dft", "energy_above_hull_meV_per_atom": 87, "magnetic_order": "none"}, "notes_on_the_results": {"notes": ["The plasma frequency is 2.28 eV in the ab plane and 1.99 along c, with a root mean square of 2.19. On their own k-mesh, these sums have 0.69 states per eV and atom at the Fermi level.", "The resistivity times λ is 30.0 × 10⁻¹⁶ Ω m² in the ab plane and 37.7 along c, with a harmonic mean of 32.2."]}, "run_times": {"this_property": ["r²SCAN single point with band energies (7 atoms, 256 k-points, bands at 48 k-points): 22 s on 4 vCPUs (Intel Xeon).", "r²SCAN single point with band energies, 6 runs (7 atoms, 256 k-points): from 12 s to 35 s (both of those: bands at 320 k-points) on 16 vCPUs, summing to 2.0 min.", "BoltzTraP2, band interpolation and Boltzmann transport, 4 runs (7 atoms, 5 bands): from 2 s (48 irreducible k-points) to 5 s (826 irreducible k-points) on 4 vCPUs (AMD EPYC), summing to 11 s.", "Together these used 34 vCPU-minutes."]}}